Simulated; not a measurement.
{"formula": "Cs2LaPuSe4", "space_group": "P2/m", "property": "magnetic ground state among collinear orders", "method": {"name": "r²SCAN+rVV10", "program": "dft", "known_error": "On compounds of Ce, Yb and the actinides in our tests, it told rightly whether a magnet has a net moment or is an antiferromagnet in 29 of 41, and gave moments to 30 of 43 that have no magnetic order."}, "notes": ["The moments are spins alone, and a site's is that within a sphere whose radius is about 0.4 of its atom's shortest bond.", "A label such as Se2 counts that element's sites, in the structure's order.", "The values with spin–orbit coupling rest on a further run, with no atom moved and the spins started along c. All the others leave it out. A small change in an actinide's spin doesn't show that the coupling matters little.", "A partly filled 5f shell has several states in r²SCAN, and a calculation can end in one that is up to 0.1 eV per atom above the lowest, with another gap and another ranking of the magnetic orders.", "The moments on plutonium are the spins alone, without the orbital moment, which opposes the spin and is usually as large or larger. The real moments on plutonium, and their order, may be quite different, or they may vanish. With five 5f electrons plutonium's real moment is about 1 μB at most, and with six it is zero, so a larger spin here doesn't mean a larger real moment.", "r²SCAN puts the filled 5f levels of plutonium too high and the empty ones too low, so the real gap may be much wider than r²SCAN's.", "With spin–orbit coupling a gap in r²SCAN+rVV10 is usually too narrow, so it needn't be nearer the real one than the gap without."], "caution": "Some of these results are doubtful; see the notes after them.", "values": {"magnetic_order": "ferromagnetic", "kind_of_order_is_decided_in_this_method": false, "net_moment_μB_per_formula_unit": 5.0, "magnetisation_T": 0.21, "site_moments_μB": {"Pu": 4.84, "Se2": -0.05}, "with_spin_orbit": {"sizes_of_spin_moments_μB": {"Pu": 4.66}, "net_spin_moment_μB_per_formula_unit": 4.85}, "without_it_on_the_same_k_points": {"sizes_of_spin_moments_μB": {"Pu": 4.84}, "net_spin_moment_μB_per_formula_unit": 5.0}, "list_of_orders": [{"order": "spins opposed in none of the Pu–Pu pairs at 4.41 Å, half at 7.59 Å and none at 8.68 Å", "energy_meV_per_magnetic_atom": -0.6}, {"order": "spins opposed in none of the Pu–Pu pairs at 4.41 Å, all at 7.59 Å and none at 8.68 Å", "energy_meV_per_magnetic_atom": -0.3}, {"order": "spins opposed in none of the Pu–Pu pairs at 4.41 Å, none at 7.59 Å and all at 8.68 Å", "energy_meV_per_magnetic_atom": -0.2}, {"order": "parallel spins", "energy_meV_per_magnetic_atom": 0}, {"order": "spins opposed in all of the Pu–Pu pairs at 4.41 Å, all at 7.59 Å and none at 8.68 Å", "energy_meV_per_magnetic_atom": 3.7}]}, "structure": {"cell": {"a": 7.591, "b": 4.413, "c": 8.681, "beta": 107.05}, "sites": [["Cs", "1a", 0, 0, 0], ["Cs", "1e", 0.5, 0.5, 0], ["La", "1f", 0, 0.5, 0.5], ["Pu", "1g", 0.5, 0, 0.5], ["Se", "2m", 0.2366, 0, 0.6923], ["Se", "2n", 0.2772, 0.5, 0.3112]], "relaxed_in": "r²SCAN+rVV10", "starting_structure": "a calculated one from the Alexandria database"}, "ground_state": {"method": "r²SCAN+rVV10", "program": "dft", "energy_above_hull_meV_per_atom": 4}, "notes_on_the_results": {"notes": ["By their coarse meshes of k-points, the list's energies can be several meV off.", "The magnetic order is undecided, since the lowest states are too close to rank with confidence. One of them has opposed spins and no net moment, and the values are for another.", "This is the lowest state found from ten collinear starts. The list's distances and energies, per Pu, are from rougher runs with fewer k-points, on the structure relaxed from parallel spins. With the full k-points, and relaxed only where that promised a gain, the best other state lies 0.1 meV per Pu higher. The gap depends on the order: in r²SCAN+rVV10 and on the same k-points, another state, with opposed spins and no net moment, has a gap that is 0.06 eV wider. In the rougher runs, an opposed order at −0.3 meV per Pu has a gap in r²SCAN+rVV10 that is 0.11 eV wider than parallel spins'. The list leaves out further states, from +0.6 up."]}}